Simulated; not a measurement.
{"formula": "Fe4Rh", "space_group": "I4/m", "property": "optical response and colour of a metal", "method": {"name": "r²SCAN", "program": "our DFT code", "known_error": "In our tests on 21 metals, its reflectance near 633 nm missed the measured one by 4 percentage points in the median, but by 19 to 28 in copper, TiN and AuAl₂, and in an earlier test by 38 in VN."}, "notes": ["The spectrum is that of independent particles, without local fields or spin–orbit coupling. The free electrons' damping isn't calculated, but taken as 0.1 eV. The transitions between bands are smeared by 0.1 eV, and their lifetimes, which would smooth peaks and dips, are left out.", "A reflectance is a flat surface's at normal incidence, and the colour is that of its mirror reflection in daylight. They and ε are means over polarisations. The film is free-standing and has that mean ε, and the sunlight is AM1.5G. The sphere is far smaller than the wavelength, and a value for a range is a mean over photon energy. The dip is the lowest clear local minimum from 390 to 750 nm, and its place is only rough.", "These are the figures of the magnetic order that is given, and can change much with that order. The plasma energy and colour can be far off if the moments are false.", "The lowest plasmon is taken as the first energy at which ε₁ rises through zero with an ε₂ under 2, or under 5 if that zero is sharp. The strongest peak of energy loss can lie far higher. Over 8 eV ε₁ often grazes zero, so the plasmon can be many eV wide, and another zero could have counted. Its energy hasn't been tested against measurement.", "The remaining notes are on the crystal's structure and ground state.", "r²SCAN puts the magnetic metals Cr, Fe and Co too low in energy beside many of their compounds, so one that has been made can seem unstable, most of all where that element is among its competing phases.", "r²SCAN can give a metal moments that are too large, or that the real one lacks, and can choose the wrong order."], "caution": "The crystal's structure or ground state is in some doubt; see the notes after the results.", "values": {"unscreened_plasma_energy_of_free_electrons_eV": 5.56, "least_unscreened_plasma_energy_over_polarisations_eV": 5.48, "polarisation_of_plasmon_and_onset": "none, as they are those of the mean ε", "lowest_plasmon_eV": 8.9, "interband_onset_eV": null, "reflectance_percent": {"450 nm": 53, "550 nm": 55, "633 nm": 58, "650 nm": 58}, "permittivity_at_633_nm": {"ε1": -2.8, "ε2": 23}, "dip_in_reflectance": {"wavelength_nm": 400, "reflectance_percent": 51}, "interband_ε2": {"0.5 eV": 39, "0.75 eV": 37, "1 eV": 36, "1.25 eV": 29, "1.5 eV": 25, "2 eV": 22, "3 eV": 17, "5 eV": 6.6}, "plasmonic_quality_−ε1/ε2_at_633_nm": 0.12, "colour_CIELAB": {"L*": 79, "a*": 1, "b*": 3, "C*": 3}, "sunlight_absorbed_by_an_opaque_piece_percent": 38, "daylight_through_a_10_nm_film_percent": 22, "width_of_hyperbolic_range_eV": 0.0, "absorption_of_a_small_sphere_in_water_um2_per_um3": {"400 to 700 nm": 14, "700 to 1350 nm": 5.0}, "mean_interband_ε2_from_800_to_2500_nm": 33}, "structure": {"cell": {"a": 6.52, "c": 2.912}, "sites": [["Fe", "8h", 0.1953, 0.3984, 0], ["Rh", "2a", 0, 0, 0]], "relaxed_in": "r²SCAN", "starting_structure": "a calculated one from the Alexandria database"}, "ground_state": {"method": "r²SCAN", "program": "our DFT code", "energy_above_hull_meV_per_atom": 7, "magnetic_order": "ferromagnetic"}, "repeats": [{"of": "a metal's optical spectrum", "report": ["Where the record gives no value, any figure that this repeat has for it isn't a value either.", "Optical spectrum by independent particles, in VASP with r²SCAN, on the structure that r²SCAN relaxed in our DFT code, without local fields or spin–orbit coupling. It takes from our DFT code what the highest bands add to ε₁. The free electrons' damping isn't calculated, but taken as 0.1 eV. VASP smears the transitions by 0.25 eV, against 0.1 in our DFT code, so more of the lowest ones' absorption can show at 0.5 eV.", "The free electrons' plasma energy is 5.56 eV (5.6 across c and 5.4 along c). With the other transitions, the lowest plasmon lies at 8.92 eV, where the mean ε₁ rises through zero and ε₂, with the free electrons' part, is 2.0.", "The transitions between bands give a mean ε₂ of 52 at 0.5 eV, 35 at 1 eV, 22 at 2 eV, 17 at 3 eV and 6.8 at 5 eV. It is already over 1 at 0.3 eV, the lowest energy that is looked at, so no onset is given. A clear window, in which it stays under 1 just above the plasmon, is looked for only where the plasmon lies under 5 eV.", "At 633 nm (1.96 eV) the mean ε is −2.8 + 23i, so that −ε₁/ε₂ is 0.13, and a flat surface reflects 58%, as a mean over polarisations. By axis it reflects 56% across c and 61% along c, a contrast of 5 points.", "It reflects 52% at 450 nm, 55% at 550 nm and 58% at 650 nm, with a dip to 52% at 440 nm. In daylight that is a lightness L* of 79, with a* = 1 (red is positive and green negative) and b* = 3 (yellow is positive and blue negative), for a chroma of 3.", "An opaque piece absorbs 38% of sunlight (AM1.5G), and a free film 10 nm thick, with its ε averaged over directions, would pass 22% of daylight.", "A sphere of it in water, far smaller than the wavelength, has a cross-section for absorption, in μm² for each μm³, of 14 from 400 to 700 nm and 5.0 from 700 to 1350 nm, as means over photon energy. It has no strong, clear peak between 0.5 and 5 eV, but rises to 78 by 5 eV. The sphere's plasmon needs ε₁ near −3.5 and a small ε₂.", "From 800 to 2500 nm the transitions between bands give a mean ε₂ of 34. Within that range their ε₂ is 52 at 0.5 eV, 37 at 0.75 eV, 35 at 1 eV, 29 at 1.25 eV and 25 at 1.5 eV.", "From 2.64 eV to 3.00 eV, ε₁ is negative for one polarisation and positive for another. But to count as hyperbolic it has to be larger in size than ε₂ in both, and no such range is 0.05 eV wide. Within that stretch it comes nearest at 2.82 eV, where ε is 0.36 + 18i across c and −1.9 + 17i along c.", "These values are from the mean of the spectra on several k-meshes, whose plasma energies are 5.4, 5.5 and 5.8 eV."]}], "notes_on_the_results": {"notes": ["The free electrons' plasma energy is 5.56 eV (5.6 across c and 5.5 along c). The mean ε₁ first rises through zero at 3.08 eV, but with an ε₂ of 17 that is too damped to count as a plasmon. The lowest zero that is sharp, or has little loss, is the plasmon at 8.90 eV.", "The mean ε₂ of the transitions between bands is already over 1 at 0.3 eV, the lowest energy that is looked at, so no onset is given. A clear window, in which it stays under 1 just above the plasmon, is looked for only where the plasmon lies under 5 eV.", "At 633 nm, depending on the polarisation, it reflects 56% across c and 62% along c, a contrast of 6 points.", "The absorption of a small sphere of it in water has no strong, clear peak between 0.5 and 5 eV, but rises to 80 μm² per μm³ by 5 eV. The sphere's plasmon needs ε₁ near −3.5 and a small ε₂.", "From 2.86 eV to 3.21 eV, ε₁ is negative for one polarisation and positive for another, and that is the widest of several such stretches. But to count as hyperbolic it has to be larger in size than ε₂ in both, and no such range is 0.05 eV wide. Within that stretch it comes nearest at 3.12 eV, where ε is 0.61 + 18i across c and −0.67 + 16i along c.", "The remaining notes are on the crystal's structure and ground state.", "The ground state leaves out spin–orbit coupling, which is strong on Rh, and can change or remove the moments, and with them the order and any gap."]}, "run_times": {"this_property": ["Our DFT code, r²SCAN single point with independent-particle optics (5 atoms, 1,536 k-points, 95 bands, k·p interpolation between the k-points, spin-polarised): 2.3 min on 4 vCPUs (AMD EPYC)."]}}